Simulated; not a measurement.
{"series": "BH* → B* + H* on Rh(111)", "what_changes": "the layer that covers the face", "about": "These values are gathered from the members' own records, and the series may have further members that aren't given here. A pair of members is compared in the methods that have both. The methods disagree on it if two put it in opposite orders, each by more than any stated margin, and it's otherwise too close to tell if one is within that margin. Signs are counted likewise. A percentage is null where the mean size is within the margin. Agreement between methods doesn't show that they're right.", "quantities": [{"quantity": "the top above the reactants, in eV", "methods_and_checks": ["Plane-wave PAW DFT. rev-vdW-DF2 made the structures and vibrations, from starts that learned potentials proposed, and r²SCAN+rVV10, optB88-vdW and RPBE are single points on those structures. optB88-vdW is close kin to rev-vdW-DF2, so their agreement shows little. RPBE has no dispersion, so it binds large fragments too weakly, to the slab and to each other. A star marks what is adsorbed. Energies are electronic, with no zero-point energy unless they say so. PET-MAD ran with D3 dispersion. A covered cell keeps its whole layer, and no barrier to getting through that is counted. Against 15 barriers of small molecules on Ru, Rh, Ir and NiAl, derived from measurements (three are those of functionals that match molecular beams, one of them RPBE), the mean absolute error was 0.41 eV (46% of the mean size) in rev-vdW-DF2, 0.50 (55%) in r²SCAN+rVV10, 0.35 (39%) in optB88-vdW and 0.16 (18%) in RPBE. On average rev-vdW-DF2 put the 7 from the gas 0.56 eV (77%) too low, the 5 splittings on the surface 0.29 eV (31%) too low and the 3 recombinations 0.28 eV (22%) too high. In rev-vdW-DF2, 29 differences between them of over 0.2 eV (0.87 on average) were 58% off, and 86% had the right sign. So rev-vdW-DF2 missed our pass mark (0.2 eV and 25%, with differences under 50% off and 85% right in sign). RPBE met it. Trends between faces are barely tested. No measured case had a halogen, a precursor or a large ligand, or was on Mo or a silicide. That check is of clean faces. Among spectators only two values were checked, water's binding among O on Ru and CO's barrier to burning among O on Rh (with 0.44 of a layer, against the measured 0.5), and the mean absolute error was 0.18 eV (20% of the mean size) in rev-vdW-DF2, 0.33 (37%) in r²SCAN+rVV10, 0.18 (21%) in optB88-vdW and 0.27 (30%) in RPBE. These are too few for a pass."], "members": [{"member": "none", "rev-vdW-DF2": 0.49, "r²SCAN+rVV10": 0.39, "optB88-vdW": 0.57, "RPBE": 0.6}, {"member": "F*, 14 in the cell, or 13.9 a nm²", "note": "On the lowest proposed path DFT couldn't converge this step's saddle, so the barrier is only an estimate, which may be too high or too low. Its own record lists doubts.", "r²SCAN+rVV10": 1.91, "optB88-vdW": 2.07, "RPBE": 2.21}]}]}